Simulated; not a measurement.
{"film": "borophosphosilicate glass with three B and two P to 14 Si", "gas": "H₂", "method": "Plane-wave PAW DFT in VASP 6.6.1, at Γ, in fixed periodic cells with one neutral molecule or atom of the gas. The learned potential PET-MAD-S 1.6, with D3, proposed the sites and paths, and chose the optimiser's steps. Any structure here was then relaxed on r²SCAN+rVV10's own forces, with a cutoff of 400 eV and VASP's standard PAW datasets for most non-metals. Those settings also gave the vibrations, and leave multiple bonds such as N₂'s about 1% too long. Energies are single points at those structures, with more accurate datasets and a cutoff of 600 eV, in r²SCAN+rVV10, rev-vdW-DF2, PBE0-D3(BJ) and r²SCAN. The last lacks long-range dispersion, and any of them may prefer another site or path than the first's. Spin is assumed to be absent. Energies have no zero-point or thermal term, unless they say so.", "cells": "The film is modelled by 5 periodic cells, with no surface, which were chosen from 12 for a low energy and a wide gap. Each was built from chosen groups, with no dangling bond, by Wooten, Winer and Weaire's bond switching on our own rough springs, at a chosen 2.18 g/cm³, so its chemistry is assumed, and a deposited film has more defects. The learned potential PET-MAD-S 1.6 then relaxed each, with or without a brief anneal, and kept whichever of 40 or more local disturbances lowered it, and r²SCAN+rVV10 relaxed it to zero stress. This case tried 5 of them, with their atoms relaxed again in VASP.", "check_against_measurements": "This case has no verdict of its own. r²SCAN+rVV10's medians, with zero-point energy, were compared with measurements by marks that were set beforehand. Plain, melt-quenched amorphous SiO₂ passes, against silica glass. For He, Ne, H₂, O₂, Ar and N₂ the barriers to diffusion are off by 0.11 eV (14%) on average, and the permeabilities, at 200 to 1,000 °C, by a factor of 5. With Kr too, the permeabilities' activation energies are off by 0.16 eV (19%). Ar's barriers are too high, and O₂'s and N₂'s too low. SiO₂ of ordinary density that was built by bond switching is too open: its permeabilities are about 30 times too high, and their activation energies just miss their mark of 25%. A looser set of four barriers to diffusion, whose real films may differ from these cells, is off by 44%, and misses its mark of 35%. He's in amorphous ZrSiO₄ is within 1%, and water's is too low by under 10% in SiO₂ and by about a quarter in porous SiCOH, but H₂'s in hydrogenated carbon is six times too high. Against membranes that probably have pores or defects, with no mark, the activation energies of He and H₂ in SiC:H are six to eight times too high, and in the most methylated SiCOH, He's is about 20% too high and CO₂'s a third of the measured one. So a deposited film may pass a gas far more easily than these cells do.", "known_errors": "These are of the barrier to permeation in r²SCAN+rVV10, with percentages of the values' mean size. A case's cells scatter by 0.42 eV (37%) on average, as a standard deviation, so a median of five is itself rough. In cells of 22 films, nearly all of light elements, eight k-points or single points in a second code (our DFT code) each moved it by under 0.01 eV (under 1%) on average. Relaxing at the final settings moved it by 0.02 eV (1%), mostly through one cell that fell by a fifth. In the learned potential, eight copies of the cell with one molecule lowered it by 0.04 eV (3%) on average, and by up to 0.12 eV, in the 20 that converged. A harder search from another seed gave the same value, to 0.03 eV, in 24 of 28 cells, a lower one in two, a higher one in one, and no path in one. ", "film_alone": {"atoms_in_a_cell": {"Si": 28, "B": 6, "P": 4, "O": 75}, "density_g_per_cm3": 2.26, "median_gap_at_Γ_eV": {"r²SCAN+rVV10": 5.76, "rev-vdW-DF2": 5.02, "PBE0-D3(BJ)": 7.77, "r²SCAN": 5.89}}, "definitions": "A cell's path is the lowest that was found on which the gas can go on without end, in any one direction, through the periodic film. A window is a narrow place between two voids, and a top is a maximum of the energy along a path. The barrier to permeation is the highest top's energy minus the free gas's, and is negative where the whole path lies below that. The barrier to diffusion is that top's energy minus the cell's lowest site's, for a gas that has come to equilibrium among the sites. The gas has to stay whole, with no new covalent bond, though it may bind to a metal's ion, and H₂O, NH₃, HF and H₂ to any cation. Nothing here includes pinholes, cracks, grain boundaries, pores wider than a cell or transport after a reaction, any of which can carry far more in a real film. The potential searched the windows, dropping any hop in which the gas reacts, and it alone shows that a path joins up. DFT converged those of its tops that could be the highest, and their rivals, and then relaxed to both sides of the highest. A ring is a loop of the film's bonds at that top. The gas is followed in straight lines from the top to the minima on both sides, and may cross the smallest ring well before or after the top, which counts only if that ring is still whole. A larger ring is also named if one was found around the gas at the top. A top's lowest vibration is taken for the one along the path, and is left out. The gas's vibrations are harmonic, with the film held. One whose force constant is negative or under 0.05 eV/Å² is listed as soft, and is raised to that wherever it's used. The film's strain energy is that of its atoms as they stand, with the gas taken away, minus the relaxed film's. Two of the film's atoms count as bonded up to 0.33 Å beyond their covalent radii's sum, but not a metal to a metal, Si or Ge, nor two cations that only share an edge. A bond is listed as broken or made only if their distance also changes by more than 0.5 Å.", "cells_with_a_value": 5, "doubts": ["Some of these results are doubtful; see the notes after them."], "median_barrier_to_permeation_eV": {"r²SCAN+rVV10": 0.24, "rev-vdW-DF2": 0.31, "PBE0-D3(BJ)": 0.23, "r²SCAN": 0.33}, "methods_with_dispersion_agree_on_that": {"on_the_sign": true, "spread_eV": 0.08, "as_a_percent_of_r²SCAN+rVV10's": 33}, "median_barrier_to_diffusion_eV": {"r²SCAN+rVV10": 0.36, "rev-vdW-DF2": 0.45, "PBE0-D3(BJ)": 0.38, "r²SCAN": 0.36}, "r²SCAN+rVV10's_medians_with_the_gas's_zero-point_energy_eV": {"permeation": 0.35, "diffusion": 0.41}, "rough_permeability": {"about": "By transition-state theory at each cell's highest top alone: (kT/h) × (q_top/q_gas) × exp(−E/kT) × L²/(3V) ÷ RT. E is the barrier to permeation with no zero-point energy, L the path's repeat and V the cell's volume. q_top is the partition function of the gas's vibrations there, less the lowest, and q_gas the free ideal gas's in a unit volume, both from the bottoms of their wells. Every method takes r²SCAN+rVV10's vibrations. For a dilute gas, the flux through a film is this times the difference in pressure, divided by the thickness. It leaves out other paths and tops, tunnelling, the film's own motion and any change in the film on heating. It's therefore uncertain by a power of ten at best, and by many where the barrier is high, the film is cold or the cells differ.", "median_log10_of_mol_per_m_s_Pa": {"25 °C": {"r²SCAN+rVV10": -18.1, "rev-vdW-DF2": -19.4, "PBE0-D3(BJ)": -18.1, "r²SCAN": -19.7}, "200 °C": {"r²SCAN+rVV10": -16.1, "rev-vdW-DF2": -16.9, "PBE0-D3(BJ)": -16.1, "r²SCAN": -17.1}, "400 °C": {"r²SCAN+rVV10": -15.1, "rev-vdW-DF2": -15.6, "PBE0-D3(BJ)": -15.0, "r²SCAN": -15.7}, "900 °C": {"r²SCAN+rVV10": -13.9, "rev-vdW-DF2": -14.2, "PBE0-D3(BJ)": -13.9, "r²SCAN": -14.3}}, "r²SCAN+rVV10's_in_each_cell": {"25 °C": [-18.1, -23.1, -21.6, -17.3, -16.4], "200 °C": [-16.1, -19.4, -18.6, -15.7, -15.1], "400 °C": [-15.1, -17.6, -17.0, -14.9, -14.4], "900 °C": [-13.9, -15.6, -15.4, -13.9, -13.6]}}, "by_cell": {"cell 1": {"search": "The potential tried 72 windows and relaxed 35 hops among 36 sites, in 17,304 force calls. The path repeats after 16.4 Å. DFT was run at 3 of its 7 tops, and at 1 of rival paths.", "highest_top": {"energy_above_the_free_gas_eV": {"r²SCAN+rVV10": 0.24, "rev-vdW-DF2": 0.31, "PBE0-D3(BJ)": 0.23, "r²SCAN": 0.33}, "r²SCAN+rVV10": {"it_is": "a converged saddle", "zero-point_energy_above_the_free_gas's_eV": 0.11, "gas's_wavenumbers_per_cm": [240, 370, 490, 640, 4430], "gas's_bonds_Å": [0.741], "nearest_contacts_Å": "H···O 2.38, H···O 2.42, H···O 2.46, H···O 2.66, H···Si 2.67, H···O 2.67", "gas's_Bader_charge": 0.01, "from_its_centre_to_the_untouched_film's_nearest_atom_Å": 2.1, "film's_largest_move_Å": "O 0.48", "film's_strain_energy_eV": 0.14, "film's_bonds_changed": "none", "gas's_atoms_from_its_centre_Å": "H -0.11 0.02 0.35; H 0.11 -0.02 -0.35", "film's_atoms_within_4_Å_of_that_centre": "O 1.85 -1.27 0.92; O -0.21 1.90 -1.72; O -2.39 -0.64 1.00; Si -1.64 1.91 -0.95; O -2.44 0.52 -1.07; B -2.70 -0.60 -0.32; O -1.41 2.32 0.62; O -0.42 -2.04 2.03; O 2.04 -1.64 -1.43; Si 1.15 -2.26 2.03; O -1.24 1.08 2.85; P 2.92 -1.52 -0.17; O 1.35 0.29 -3.04; Si -2.01 -1.84 2.01; P -1.82 2.20 2.12; Si 0.60 1.70 -3.10; Si 1.63 -1.27 -2.96; O 3.66 -0.13 -0.27; O -3.28 -1.68 -0.92; O 0.31 -2.10 -3.32"}}, "barrier_to_diffusion_eV": {"r²SCAN+rVV10": 0.36, "rev-vdW-DF2": 0.45, "PBE0-D3(BJ)": 0.38, "r²SCAN": 0.36}, "the_step_across_that_top_in_r²SCAN+rVV10": {"gas's_move_Å": 5.0, "film's_largest_move_Å": 0.2, "smallest_ring_found_that_the_gas_passes_through": "Si₅BPO₇", "top_above_the_minima_on_its_two_sides,_at_the_relaxations'_settings_eV": [0.35, 0.26]}}, "cell 2": {"search": "The potential tried 74 windows and relaxed 50 hops among 42 sites, in 30,439 force calls. The path repeats after 11.6 Å. DFT was run at 2 of its 6 tops, and at 3 of rival paths.", "highest_top": {"energy_above_the_free_gas_eV": {"r²SCAN+rVV10": 0.49, "rev-vdW-DF2": 0.54, "PBE0-D3(BJ)": 0.48, "r²SCAN": 0.58}, "r²SCAN+rVV10": {"zero-point_energy_above_the_free_gas's_eV": 0.13, "gas's_wavenumbers_per_cm": [350, 430, 550, 670, 4480], "gas's_bonds_Å": [0.737], "nearest_contacts_Å": "H···O 2.35, H···O 2.37, H···O 2.39, H···O 2.39, H···O 2.54, H···B 2.65", "gas's_Bader_charge": 0.01, "from_its_centre_to_the_untouched_film's_nearest_atom_Å": 1.96, "film's_largest_move_Å": "O 0.46", "film's_strain_energy_eV": 0.23, "film's_bonds_changed": "none", "gas's_atoms_from_its_centre_Å": "H 0.36 -0.07 0.00; H -0.36 0.07 0.00", "film's_atoms_within_4_Å_of_that_centre": "O 0.01 2.25 0.85; O 0.39 -2.02 1.30; O 1.22 -0.41 -2.20; O -1.94 -1.67 0.41; B 0.41 1.66 2.00; O -0.97 0.68 -2.39; O 0.90 2.01 -1.66; O -0.52 0.90 2.66; P 0.53 0.92 -2.73; O -0.73 -2.20 -1.84; Si 0.84 -2.01 -2.07; P -1.13 -2.43 1.52; Si 0.33 3.03 -0.51; Si -2.20 -2.07 -1.18; O 1.69 -2.67 -0.86; Si 1.72 -2.82 0.76; O 1.69 1.84 2.44; O -1.47 -1.60 2.78; O -2.99 -0.83 -1.87; Si -0.69 -0.40 3.58; Si -2.48 0.33 -2.88; O 3.06 -2.15 1.33"}}, "barrier_to_diffusion_eV": {"r²SCAN+rVV10": 0.62, "rev-vdW-DF2": 0.68, "PBE0-D3(BJ)": 0.63, "r²SCAN": 0.63}, "the_step_across_that_top_in_r²SCAN+rVV10": {"gas's_move_Å": 4.8, "film's_largest_move_Å": 0.2, "smallest_ring_found_that_the_gas_passes_through": "Si₄BP₂O₇", "top_above_the_minima_on_its_two_sides,_at_the_relaxations'_settings_eV": [0.42, 0.44]}}, "cell 3": {"search": "The potential tried 72 windows and relaxed 33 hops among 27 sites, in 19,804 force calls. The path repeats after 11.6 Å. DFT was run at 2 of its 6 tops, and at 1 of rival paths.", "highest_top": {"energy_above_the_free_gas_eV": {"r²SCAN+rVV10": 0.38, "rev-vdW-DF2": 0.47, "PBE0-D3(BJ)": 0.36, "r²SCAN": 0.48}, "r²SCAN+rVV10": {"it_is": "a converged saddle", "zero-point_energy_above_the_free_gas's_eV": 0.15, "gas's_wavenumbers_per_cm": [430, 460, 750, 770, 4370], "gas's_bonds_Å": [0.744], "nearest_contacts_Å": "H···O 2.23, H···O 2.24, H···B 2.29, H···O 2.29, H···O 2.38, H···O 2.43", "gas's_Bader_charge": 0.0, "from_its_centre_to_the_untouched_film's_nearest_atom_Å": 1.93, "film's_largest_move_Å": "O 0.46", "film's_strain_energy_eV": 0.19, "film's_bonds_changed": "none", "gas's_atoms_from_its_centre_Å": "H -0.13 0.03 0.35; H 0.13 -0.03 -0.35", "film's_atoms_within_4_Å_of_that_centre": "B 1.44 1.69 0.43; O 1.59 1.63 -0.93; O -1.20 -2.03 -0.76; O -0.67 -1.54 1.84; O 0.33 2.29 0.95; O -0.03 -0.59 -2.51; Si -0.45 -2.59 0.58; O 2.40 1.20 1.26; P -0.89 -1.74 -2.27; O 1.08 -2.87 0.24; O 2.57 -1.38 1.30; B 2.35 -2.42 0.47; Si 0.98 2.59 -2.09; O -0.28 2.09 -2.94; Si 3.01 -0.05 2.07; P -0.08 -1.77 3.28; O 0.19 -0.34 3.84; Si -0.25 3.27 2.07"}}, "barrier_to_diffusion_eV": {"r²SCAN+rVV10": 0.54, "rev-vdW-DF2": 0.63, "PBE0-D3(BJ)": 0.53, "r²SCAN": 0.54}, "the_step_across_that_top_in_r²SCAN+rVV10": {"gas's_move_Å": 3.2, "film's_largest_move_Å": 0.4, "smallest_ring_found_that_the_gas_passes_through": "Si₅B₃P₂O₁₀", "top_above_the_minima_on_its_two_sides,_at_the_relaxations'_settings_eV": [0.51, 0.01]}}, "cell 4": {"search": "The potential tried 72 windows and relaxed 40 hops among 44 sites, in 15,000 force calls. The path repeats after 12.0 Å. DFT was run at 2 of its 5 tops, and at 3 of rival paths.", "highest_top": {"energy_above_the_free_gas_eV": {"r²SCAN+rVV10": 0.17, "rev-vdW-DF2": 0.22, "PBE0-D3(BJ)": 0.17, "r²SCAN": 0.27}, "r²SCAN+rVV10": {"it_is": "a converged saddle", "zero-point_energy_above_the_free_gas's_eV": 0.11, "gas's_wavenumbers_per_cm": [220, 390, 530, 650, 4410], "gas's_bonds_Å": [0.742], "nearest_contacts_Å": "H···O 2.39, H···B 2.45, H···O 2.46, H···O 2.47, H···O 2.52, H···O 2.60", "gas's_Bader_charge": 0.01, "from_its_centre_to_the_untouched_film's_nearest_atom_Å": 2.27, "film's_largest_move_Å": "O 0.28", "film's_strain_energy_eV": 0.09, "film's_bonds_changed": "none", "gas's_atoms_from_its_centre_Å": "H -0.12 -0.35 -0.02; H 0.12 0.35 0.02", "film's_atoms_within_4_Å_of_that_centre": "B -0.78 0.00 2.31; O 1.10 -0.88 -2.11; O -0.18 1.24 2.23; O -2.01 -0.20 1.75; O 2.52 0.60 -0.71; O -1.50 -1.26 -1.84; Si -0.35 -0.60 -2.77; O -0.57 1.01 -2.88; O -0.14 -1.02 2.96; Si -3.02 0.73 0.88; P 2.58 -0.37 -1.93; O -2.33 2.18 0.79; O 2.32 1.80 1.51; O -3.31 0.13 -0.58; Si 1.22 1.93 2.65; Si -3.11 -1.00 -1.71; Si 3.32 1.65 0.26"}}, "barrier_to_diffusion_eV": {"r²SCAN+rVV10": 0.3, "rev-vdW-DF2": 0.36, "PBE0-D3(BJ)": 0.32, "r²SCAN": 0.32}, "the_step_across_that_top_in_r²SCAN+rVV10": {"gas's_move_Å": 6.1, "film's_largest_move_Å": 0.0, "smallest_ring_found_that_the_gas_passes_through": "Si₅BPO₇", "top_above_the_minima_on_its_two_sides,_at_the_relaxations'_settings_eV": [0.29, 0.28]}}, "cell 5": {"search": "The potential tried 71 windows and relaxed 23 hops among 27 sites, in 12,792 force calls. The path repeats after 16.9 Å. DFT was run at 5 of its 9 tops, and at 0 of rival paths.", "highest_top": {"energy_above_the_free_gas_eV": {"r²SCAN+rVV10": 0.12, "rev-vdW-DF2": 0.16, "PBE0-D3(BJ)": 0.1, "r²SCAN": 0.21}, "r²SCAN+rVV10": {"it_is": "a converged saddle", "zero-point_energy_above_the_free_gas's_eV": 0.12, "gas's_wavenumbers_per_cm": [370, 410, 570, 580, 4380], "gas's_bonds_Å": [0.744], "nearest_contacts_Å": "H···O 2.25, H···O 2.36, H···O 2.55, H···O 2.60, H···O 2.64, H···P 2.78", "gas's_Bader_charge": 0.0, "from_its_centre_to_the_untouched_film's_nearest_atom_Å": 2.42, "film's_largest_move_Å": "O 0.27", "film's_strain_energy_eV": 0.06, "film's_bonds_changed": "none", "gas's_atoms_from_its_centre_Å": "H 0.21 0.22 0.22; H -0.21 -0.22 -0.22", "film's_atoms_within_4_Å_of_that_centre": "O 1.25 -0.85 2.05; O -1.69 -0.41 -1.90; O 0.81 1.16 -2.23; O -1.33 -1.68 1.60; O 0.66 2.69 -0.19; P 0.15 2.40 -1.51; Si 0.14 -2.00 2.20; O -1.43 2.11 -1.55; P -2.38 0.87 -1.90; O 0.70 -3.26 1.37; Si 0.56 0.42 -3.68; O -3.54 1.02 -0.89; Si 2.85 -0.90 2.36; O 0.37 -1.16 -3.63; Si -2.82 -2.28 1.45; O -3.25 -2.31 -0.13"}}, "barrier_to_diffusion_eV": {"r²SCAN+rVV10": 0.27, "rev-vdW-DF2": 0.3, "PBE0-D3(BJ)": 0.26, "r²SCAN": 0.28}, "the_step_across_that_top_in_r²SCAN+rVV10": {"gas's_move_Å": 4.0, "film's_largest_move_Å": 0.3, "smallest_ring_found_that_the_gas_passes_through": "Si₇BP₃O₁₁", "top_above_the_minima_on_its_two_sides,_at_the_relaxations'_settings_eV": [0.14, 0.24]}}}, "notes_on_the_results": {"doubts": ["In cell 4, r²SCAN+rVV10 confirmed no saddle at 1 of the path's tops, and slid well aside and below the proposal there, so the value may be too low."]}, "run_times": ["r²SCAN+rVV10 relaxation and vibrations of the free gas, in VASP (2 atoms): 198 s on 16 vCPUs (AMD EPYC).", "single points in r²SCAN+rVV10, then rev-vdW-DF2, then r²SCAN, then PBE0-D3(BJ), in VASP, 16 runs (2 to 115 atoms): 162 to 1,775 s each on 16 vCPUs (AMD EPYC, Intel Xeon).", "r²SCAN+rVV10 relaxation of the film alone, in VASP, 8 runs (113 atoms): 315 to 2,632 s each on 16 vCPUs (AMD EPYC, Intel Xeon).", "the search for sites and paths with the learned potential PET-MAD-S 1.6, 5 runs (115 atoms): 2,344 to 5,015 s each on 16 vCPUs (AMD EPYC).", "r²SCAN+rVV10 relaxation of the gas at a site, in VASP, 20 runs (115 atoms): 168 to 596 s each on 16 vCPUs (AMD EPYC, Intel Xeon).", "r²SCAN+rVV10 search for the saddle at a top, in VASP, 22 runs (115 atoms): 372 to 2,004 s each on 16 vCPUs (AMD EPYC, Intel Xeon).", "r²SCAN+rVV10 relaxations from both sides of the highest top, in VASP, 5 runs (115 atoms): 711 to 1,421 s each on 16 vCPUs (AMD EPYC, Intel Xeon).", "single points in r²SCAN+rVV10, in VASP, 10 runs (113 atoms): 255 to 494 s each on 16 vCPUs (AMD EPYC, Intel Xeon).", "r²SCAN+rVV10 vibrations of the gas in the held film, in VASP, 10 runs (115 atoms): 524 to 1,098 s each on 16 vCPUs (AMD EPYC, Intel Xeon)."]}